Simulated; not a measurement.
{"formula": "YMg4Ag2", "space_group": "P4_2/mnm", "property": "Bader charges", "method": {"name": "r²SCAN, with Bader's analysis of the density", "program": "our DFT code", "known_error": "In our tests on over 100 crystals, our DFT code's and VASP's mean charges of an element differed by 0.01 e in the median, and by about 0.3 e at most, in perchlorates, where our DFT code's match a calculation with all the electrons."}, "notes": ["A Bader charge is not an oxidation state: in a salt it's usually smaller, and in an alloy it also counts how the atoms share the space.", "Our own script averages the atoms' charges, and gives any maximum of the density on a bond between two like atoms of a non-metal or metalloid to those atoms.", "Electrons between the atoms, as in an electride, count as an atom's unless the density has a maximum there."], "values": {"mean_charges_e": {"Y": 1.63, "Mg": 1.23, "Ag": -3.27}, "mean_basin_volumes_Å3": {"Y": 19.9, "Mg": 9.5, "Ag": 47.7}}, "structure": {"cell": {"a": 8.261, "c": 4.497}, "sites": [["Y", "2a", 0, 0, 0], ["Mg", "8i", 0.1614, 0.5898, 0], ["Ag", "4f", 0.2807, 0.2807, 0]], "relaxed_in": "r²SCAN", "starting_structure": "a calculated one from the Alexandria database"}, "ground_state": {"method": "r²SCAN", "program": "our DFT code", "energy_above_hull_meV_per_atom": 31, "magnetic_order": "none"}, "run_times": {"this_property": ["Our DFT code, r²SCAN single point with Bader charges (14 atoms, 300 k-points): 38 s on 4 vCPUs (AMD EPYC)."]}}